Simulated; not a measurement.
{"material": "bilayer CdBr₂", "family": "bilayers of layered halides, oxides and other crystals", "design": {"layer": "CdBr2"}, "joint": "bilayer CdBr₂", "method": "Two layers in vacuum, at 0 K, with their atoms and lattice relaxed in r²SCAN+rVV10 (PAW, 500 eV, and 700 eV for the lattice). They are also pressed up to 1.2 Å closer and relaxed again, and the lower minimum is kept. Stiffnesses are those between the layers' centres of mass, with each plane of atoms free to move as a whole, and that for shear is the mean of two directions. The parted layers keep the joint's lattice. Where a crystal has two unlike gaps that alternate, only one is calculated. Band gaps are found on a k-mesh, where any spin–orbit shift is r²SCAN's, and any shift to HSE06 is interpolated from a mesh that may be coarser. Energies and forces have no spin–orbit coupling or dipole correction. No other stacking, magnetic order or charge-density wave is sought.", "check_against_measurements": {"summary": "The gap was compared with those of 43 bulk crystals (Crystallography Open Database), 36 of them with halogens outermost. On the 40 that gave a value it was 0.02 Å too wide on average, and 0.11 Å off in a change between two of them, against 1.0 Å for predicting none. Only three had gaps under 2 Å, which came out about 0.16 Å too narrow, and without them the error is 0.09 Å against 0.46. All but one had at most 8 atoms in a layer's cell, as only half of the list does. The comparison leaves out hydroxides, which are unchecked, and five layers with pnictogens outermost that had been compared earlier, one of which was 1.1 Å wider than its bulk crystal. The stiffnesses were compared with 13 crystals' each, nearly all from a bulk crystal's elastic constants or vibrations, which needn't be a bilayer's. A change in the shear stiffness was off by a factor of 2.3, against 2.7 for predicting none, and one in the normal stiffness by a factor of 2.6, which is no better than predicting none. Without that same pnictogen the factors are 1.5 and 1.9. The work of separation is unchecked.", "properties": {"gap between the layers": {"bar": "met", "least_change_taken_as_resolved": "0.35 Å"}}, "failed": {"normal stiffness": "an error in a change of 0.96 in the logarithm, against a bar of 0.25 and 0.88 for predicting no change"}}, "start": "The layers began as they lie in a measured crystal, of space group 166 (the Crystallography Open Database's entry 9009124; Wyckoff, Crystal Structures, 1963). Their gap began at 3.11 Å. Once relaxed, they were pressed 1.2 Å closer and relaxed again, which led to the same energy, within 0.002 J/m².", "spins": "The calculation has no spin polarisation.", "k_mesh": [16, 16], "values": {"normal_stiffness_GPa_per_nm": 38.2, "breathing_mode_per_cm": 25.5, "breathing_mode_share_of_rigid_motion": 1.0, "shear_stiffness_GPa_per_nm": 9.9, "shear_modes_per_cm": [13.0, 13.0], "gap_between_outermost_nuclei_angstrom": 3.178, "nearest_atoms": "Br–Br", "nearest_distance_angstrom": 3.92, "work_of_separation_J_per_m2": 0.188, "rigid_pull_angstrom_and_J_per_m2": [[-0.369, 0.0412], [-0.189, 0.0089], [-0.009, 0.0], [0.171, 0.005], [0.351, 0.0174], [0.531, 0.0332], [0.711, 0.0499], [0.891, 0.066], [1.071, 0.0808]], "one_layer_as_it_lies_in_the_joint": {"method": "HSE06 plus r²SCAN's spin–orbit shift", "band_gap_eV": 4.45}, "bilayer": {"method": "HSE06 plus r²SCAN's spin–orbit shift", "band_gap_eV": 4.21}}, "structure_before_relaxing": {"lattice_angstrom": [[3.95, 0.0, 0.0], [-1.975, 3.4208, 0.0], [0.0, 0.0, 25.92]], "symbols": ["Cd", "Br", "Br", "Cd", "Br", "Br"], "positions_angstrom": [[0.0, 0.0, 9.848], [1.975, 1.14, 11.404], [0.0, 2.281, 8.292], [1.975, 1.14, 16.072], [0.0, 2.281, 17.627], [0.0, 0.0, 14.516]], "layer": [0, 0, 0, 1, 1, 1]}, "structure": {"lattice_angstrom": [[3.9792, 0.0, 0.0], [-1.9896, 3.4461, 0.0], [0.0, 0.0, 25.92]], "symbols": ["Cd", "Br", "Br", "Cd", "Br", "Br"], "positions_angstrom": [[0.0, 0.0, 9.809], [1.99, 1.149, 11.376], [0.0, 2.297, 8.238], [1.99, 1.149, 16.12], [0.0, 2.297, 17.691], [0.0, 0.0, 14.553]], "layer": [0, 0, 0, 1, 1, 1]}, "run_times": ["r²SCAN+rVV10 relaxation of the lattice in the DFT code, 2 runs (6 atoms): 61 to 181 s each on 4 vCPUs (AMD EPYC).", "r²SCAN+rVV10 relaxation, 3 runs (3 to 6 atoms): 14 to 33 s each on 4 vCPUs (AMD EPYC).", "r²SCAN+rVV10 single points, 6 runs (6 atoms): 77 to 460 s each on 4 vCPUs (AMD EPYC).", "r²SCAN+rVV10 band edges, 4 runs (3 to 6 atoms): 5 to 7 s each on 16 vCPUs (AMD EPYC, Intel Xeon).", "r²SCAN spin–orbit band edges, 2 runs (3 to 6 atoms): 9 to 30 s each on 16 vCPUs (AMD EPYC, Intel Xeon).", "HSE06 band edges, 2 runs (3 to 6 atoms): 10 to 22 s each on 16 vCPUs (AMD EPYC, Intel Xeon)."]}